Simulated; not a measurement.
{"formula": "VFe2Pt", "space_group": "P4/mmm", "property": "plasma frequency and Fermi velocity", "method": {"name": "r²SCAN", "program": "The DFT code and BoltzTraP2 26.3.1", "known_error": "In our tests on 28 metals, its plasma frequencies missed the measured ones by 13% in the median and were mostly too high, most of all in the magnets Fe and FeSn, at 1.7 and 2.6 times the measured."}, "notes": ["BoltzTraP2 interpolated the bands from 356 irreducible k-points. The sums over the Fermi surface are at 300 K, without spin–orbit coupling. The plasma frequency is Drude's, unscreened. All electrons are taken to have one mean free path λ, which isn't calculated. Correlations that make electrons heavier are left out.", "These are the figures of the magnetic order that is given, and can change much with that order.", "The remaining notes are on the crystal's structure and ground state.", "r²SCAN puts the magnetic metals Cr, Fe and Co too low in energy beside many of their compounds, so one that has been made can seem unstable, most of all where that element is among its competing phases.", "r²SCAN can give a metal moments that are too large, or that the real one lacks, and can choose the wrong order."], "values": {"plasma_frequency_eV": 4.39, "rms_fermi_velocity_1e5_m_per_s": 3.94, "resistivity_times_mean_free_path_1e-16_ohm_m2": 11.3, "lowest_plasma_frequency_eV": 4.08, "highest_plasma_frequency_eV": 4.54, "resistivity_times_mean_free_path_along_best_axis_1e-16_ohm_m2": 10.2, "resistivity_times_mean_free_path_along_worst_axis_1e-16_ohm_m2": 14.5, "spin_polarisation_of_current_percent": -49}, "structure": {"cell": {"a": 3.759, "c": 3.721}, "sites": [["V", "1a", 0, 0, 0], ["Fe", "2e", 0, 0.5, 0.5], ["Pt", "1c", 0.5, 0.5, 0]], "relaxed_in": "r²SCAN", "starting_structure": "a calculated one from the Open Quantum Materials Database"}, "ground_state": {"method": "r²SCAN", "program": "dft", "energy_above_hull_meV_per_atom": 36, "magnetic_order": "ferrimagnetic"}, "notes_on_the_results": {"notes": ["The plasma frequency is 4.54 eV in the ab plane and 4.08 along c, with a root mean square of 4.39.", "The resistivity times λ is 10.2 × 10⁻¹⁶ Ω m² in the ab plane and 14.5 along c, with a harmonic mean of 11.3.", "The mean plasma frequency is 2.21 eV for the majority spin and 3.79 eV for the minority spin, which add in squares. In these sums the two spins have 0.03 and 0.59 states per eV and atom, with root-mean-square velocities of 8.45 and 3.50 × 10⁵ m/s. With one relaxation time, the current's spin polarisation is 49%, in favour of the minority spin."]}, "run_times": {"this_property": ["r²SCAN single point with band energies (4 atoms, 3,888 k-points, bands at 135 k-points, spin-polarised): 24 s on 4 vCPUs (AMD EPYC).", "r²SCAN single point with band energies, 2 runs (4 atoms, 3,888 k-points, spin-polarised): 12 s (bands at 356 k-points) and 13 s (bands at 320 k-points) on 16 vCPUs (AMD EPYC).", "BoltzTraP2, band interpolation and Boltzmann transport, 2 runs (4 atoms, 9 bands): 14 s (135 irreducible k-points) and 22 s (356 irreducible k-points) on 4 vCPUs (AMD EPYC).", "Together these used 11 vCPU-minutes."]}}